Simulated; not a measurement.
{"formula": "Ba3Sc2O5F2", "space_group": "I4/mmm", "property": "spin–orbit splittings at the band edges", "method": {"name": "r²SCAN with spin–orbit coupling", "program": "dft", "known_error": "In our tests on 11 semiconductors with no atom heavier than tellurium, r²SCAN's split-off energies were typically 5% under the measured ones (in Carrier and Wei, arXiv:cond-mat/0403409), while its gaps are usually too narrow, and its spin splittings have had only one test against measurement (Sakano et al., arXiv:1205.3005)."}, "notes": ["The bands, and so the gap, were made self-consistent with spin–orbit coupling, with no atom moved.", "The crystal has an inversion, which with time reversal keeps every level twofold, so no band's spins are split.", "Coordinates of k are in the reciprocal axes of the conventional cell.", "The remaining notes are on the crystal's structure and ground state.", "The gap in r²SCAN is typically 20 to 30% too narrow, by our tests."], "structure": {"cell": {"a": 4.154, "c": 22.146}, "sites": [["Ba", "2a", 0, 0, 0], ["Ba", "4e", 0, 0, 0.1755], ["Sc", "4e", 0, 0, 0.4097], ["O", "2b", 0, 0, 0.5], ["O", "8g", 0, 0.5, 0.1014], ["F", "4e", 0, 0, 0.2998]], "relaxed_in": "r²SCAN", "starting_structure": "a calculated one, made by putting other elements into a structure from the Materials Project or the Crystallography Open Database and relaxing it with the learned potential PET-OMat"}, "values": {"r²SCAN_gap_without_the_coupling_eV": 4.45, "r²SCAN_gap_with_the_coupling_eV": 4.45, "valence_top_at": "near k = (0.5, 0.5, 0.08)", "conduction_bottom_at": "zone-boundary point k = (0, 0, 1)", "valence_spin_splitting_meV": 0, "valence_spin_splitting_coefficient_α_eV_Å": 0, "conduction_spin_splitting_meV": 0, "conduction_spin_splitting_coefficient_α_eV_Å": 0}, "ground_state": {"method": "r²SCAN", "program": "dft", "energy_above_hull_meV_per_atom": 0, "magnetic_order": "none"}, "notes_on_the_results": {"notes": ["Without the coupling, neither edge is a threefold level that lies clear of the other bands, so no split-off energy is given."]}, "run_times": {"this_property": ["r²SCAN+SOC single point with band energies (12 atoms, 49 k-points, with a search for the band edges over many further k-points): 23 s on 16 vCPUs (AMD EPYC)."]}}